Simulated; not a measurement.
{"formula": "La2MgPt4Zn3", "space_group": "P-4m2", "property": "relaxed structure and formation energy", "method": {"name": "r²SCAN", "program": "our DFT code", "known_error": "On alloys and other crystals with few anions or none in our tests, it missed measured formation enthalpies by 0.05 eV per atom and volumes by 1.5% on average. Its competing phases and elements may have used any of our builds. Put on one zero, their energies agreed within 0.13 meV per atom in nine of ten, but about one magnetic run in fifty ended in another state."}, "notes": ["A learned potential took the relaxation's first steps, and DFT finished it. No distortion of lower symmetry was looked for, except any that an order of spins or orbitals brings, so the crystal may be unstable against one.", "The values with spin–orbit coupling rest on a further run, with no atom moved. All the others leave it out. In our tests on six compounds, our DFT code and VASP differed by 0.01 eV per atom on average in the coupling's effect on the formation energy.", "The hull is built from a list of measured and predicted phases of these elements, in the same method. Most of those were relaxed by a learned potential and then loosely by DFT, which in a few left the potential's cell as it was.", "In our tests the cohesive energies of 22 transition metals missed by 0.4 eV per atom on average, and a compound carries its elements' errors in proportion.", "The states at the Fermi level are averaged over about 0.1 eV.", "A label such as Pt1 counts that element's sites, in the structure's order.", "The formation energy is relative to double hcp La, hcp Mg, fcc Pt and hcp Zn.", "Our list of phases has no other structure of this formula, so none was compared."], "structure": {"cell": {"a": 4.193, "c": 11.123}, "sites": [["La", "2g", 0, 0.5, 0.262], ["Mg", "1a", 0, 0, 0], ["Pt", "1c", 0.5, 0.5, 0.5], ["Pt", "1d", 0, 0, 0.5], ["Pt", "2g", 0, 0.5, 0.8541], ["Zn", "1b", 0.5, 0.5, 0], ["Zn", "2g", 0, 0.5, 0.6267]], "relaxed_in": "r²SCAN", "before_relaxation": {"source": "a calculated one from the Alexandria database", "space_group": "P-4m2", "cell": {"a": 4.204, "c": 11.288}, "sites": [["La", "2g", 0, 0.5, 0.2618], ["Mg", "1a", 0, 0, 0], ["Pt", "1c", 0.5, 0.5, 0.5], ["Pt", "1d", 0, 0, 0.5], ["Pt", "2g", 0, 0.5, 0.853], ["Zn", "1b", 0.5, 0.5, 0], ["Zn", "2g", 0, 0.5, 0.6282]]}}, "values": {"formation_energy_eV_per_atom": -0.897, "energy_above_hull_meV_per_atom": 40, "cohesive_energy_eV_per_atom": 4.57, "band_gap_eV": 0.0, "states_at_fermi_level_per_eV_per_atom": 0.41, "unenhanced_sommerfeld_coefficient_mJ_per_K2_per_mol_of_atoms": 0.97, "density_g_per_cm3": 10.86, "volume_Å3_per_atom": 19.55, "magnetic_order": "none", "formation_energy_with_spin_orbit_eV_per_atom": -0.872, "band_gap_with_spin_orbit_eV": 0.0, "states_at_fermi_level_with_spin_orbit_per_eV_per_atom": 0.43, "dimensions_of_bonding": 3, "is_polar": false, "nearest_neighbours_Å": {"Pt–Zn": 2.53, "Mg–Pt": 2.65, "La–Zn": 3.21}, "neighbours": {"La": "6 Zn (4 at 3.21 and 2 at 3.59 Å), 8 Pt (4 at 3.23 and 4 at 3.38 Å) and 2 Mg at 3.59 Å", "Mg": "4 Pt at 2.65 Å, 4 Zn at 2.96 Å and 4 La at 3.59 Å [distorted cuboctahedron]", "Pt1 and Pt2": "4 Zn at 2.53 Å, 4 Pt at 2.96 Å and 4 La at 3.38 Å [distorted cuboctahedron]", "Pt3": "3 Zn (1 at 2.53 and 2 at 2.65 Å), 2 Mg at 2.65 Å and 4 La at 3.23 Å", "Zn1": "4 Pt at 2.65 Å, 4 Mg at 2.96 Å and 4 La at 3.59 Å [distorted cuboctahedron]", "Zn2": "5 Pt at 2.53 Å and 4 La at 3.21 Å"}, "lowest_mixture_of_other_formulas": [{"formula": "La3Pt4Zn4", "space_group": "Immm", "share_of_atoms": 0.55, "formation_energy_eV_per_atom": -0.963, "structure_is_from": "the Materials Project"}, {"formula": "LaPt2Zn2", "space_group": "I4/mmm", "share_of_atoms": 0.25, "formation_energy_eV_per_atom": -0.898, "structure_is_from": "OQMD"}, {"formula": "MgPt", "space_group": "P4/mmm", "share_of_atoms": 0.2, "formation_energy_eV_per_atom": -0.912, "structure_is_by_analogy": true}], "energy_above_that_mixture_meV_per_atom": 40}, "notes_on_the_results": {"notes": ["No lower state came from starting with parallel or opposed spins."]}, "run_times": {"relaxation_and_ground_state": ["The learned potential PET-MAD, first guess at the structure, which DFT may not use (10 atoms): 17 s on 4 vCPUs (AMD EPYC).", "Our DFT code, r²SCAN single point, 8 runs (10 atoms): from 12 s (216 k-points, light settings) to 32 s (196 k-points, spin-polarised, light settings) on 4 vCPUs (AMD EPYC), summing to 2.9 min.", "Our DFT code, r²SCAN single point, 4 runs (20 atoms, spin-polarised, light settings): from 18 s (98 k-points) to 27 s (108 k-points) on 16 vCPUs (AMD EPYC), summing to 87 s.", "Our DFT code, r²SCAN relaxation (10 atoms, 196 k-points, 5 steps): 33 s on 4 vCPUs (AMD EPYC).", "Our DFT code, r²SCAN relaxation (10 atoms, 432 k-points, 4 steps): 13 s on 16 vCPUs (AMD EPYC).", "Our DFT code, r²SCAN single point with band energies (10 atoms, 256 k-points, bands at 121 k-points): 16 s on 16 vCPUs (AMD EPYC).", "Our DFT code, r²SCAN single point with density of states (10 atoms, 147 k-points, 1,176-point k-mesh for the density of states): 13 s on 16 vCPUs (AMD EPYC).", "Our DFT code, r²SCAN+SOC single point with density of states (10 atoms, 147 k-points, 1,176-point k-mesh for the density of states): 35 s on 16 vCPUs (AMD EPYC).", "Together these used 59 vCPU-minutes."]}}